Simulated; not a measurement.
{"formula": "Fe4Ni15Ge", "space_group": "P4/mmm", "property": "electric field gradients and quadrupole couplings", "method": {"name": "r²SCAN", "program": "our DFT code", "known_error": "In our tests on 74 crystals, none a known magnet or with a U, 83 quadrupole couplings lay typically 10% from the measured ones, but small ones can be far off, and in four salts with nearly degenerate d orbitals Fe's Mössbauer splittings were mostly 1.6 to 3 times too large."}, "notes": ["The gradients are for atoms at rest. Vzz is the tensor's principal value of largest size. A coupling is the size of eQVzz/h, for the isotope's tabulated quadrupole moment Q (Stone, IAEA, INDC(NDS)-0833, 2021). A site's number counts its element's sites in the structure's order.", "The gradients are those of the magnetic state, whose order, uneven filling of the orbitals or slight distortion can give a site a gradient or an asymmetry that the structure's symmetry forbids. Where it makes a site's atoms differ, the largest is given. An NQR line leaves out the hyperfine field of that order, which would split it.", "The remaining notes are on the crystal's structure and ground state.", "r²SCAN puts the magnetic metals Cr, Fe and Co too low in energy beside many of their compounds, so one that has been made can seem unstable, most of all where that element is among its competing phases.", "r²SCAN can give a metal moments that are too large, or that the real one lacks, and can choose the wrong order."], "caution": "Some of these results are doubtful; see the notes after them.", "structure": {"cell": {"a": 3.521, "c": 17.589}, "sites": [["Fe", "2g", 0, 0, 0.2012], ["Fe", "2g", 0, 0, 0.4002], ["Ni", "1c", 0.5, 0.5, 0], ["Ni", "2e", 0, 0.5, 0.5], ["Ni", "2h", 0.5, 0.5, 0.2007], ["Ni", "2h", 0.5, 0.5, 0.4003], ["Ni", "4i", 0, 0.5, 0.1019], ["Ni", "4i", 0, 0.5, 0.3007], ["Ge", "1a", 0, 0, 0]], "relaxed_in": "r²SCAN", "starting_structure": "a calculated one from the Alexandria database"}, "values": {"sites": {"Fe1": {"Vzz_1e21_V_per_m2": 0.48, "asymmetry": 0.0}, "Fe2": {"Vzz_1e21_V_per_m2": -0.01}, "Ni1": {"Vzz_1e21_V_per_m2": -3.37, "asymmetry": 0.0, "isotope": "61Ni", "quadrupole_coupling_size_MHz": 13.2, "highest_NQR_line_MHz": 6.61}, "Ni2": {"Vzz_1e21_V_per_m2": 0.86, "asymmetry": 0.02, "isotope": "61Ni", "quadrupole_coupling_size_MHz": 3.36, "highest_NQR_line_MHz": 1.68}, "Ni3": {"Vzz_1e21_V_per_m2": 0.54, "asymmetry": 0.0, "isotope": "61Ni", "quadrupole_coupling_size_MHz": 2.11, "highest_NQR_line_MHz": 1.06}, "Ni4": {"Vzz_1e21_V_per_m2": 0.84, "asymmetry": 0.0, "isotope": "61Ni", "quadrupole_coupling_size_MHz": 3.28, "highest_NQR_line_MHz": 1.64}, "Ni5": {"Vzz_1e21_V_per_m2": -1.63, "asymmetry": 0.35, "isotope": "61Ni", "quadrupole_coupling_size_MHz": 6.37, "highest_NQR_line_MHz": 3.25}, "Ni6": {"Vzz_1e21_V_per_m2": 0.83, "asymmetry": 0.07, "isotope": "61Ni", "quadrupole_coupling_size_MHz": 3.25, "highest_NQR_line_MHz": 1.62}, "Ge": {"Vzz_1e21_V_per_m2": 0.61, "asymmetry": 0.0, "Vzz_axis": "along c", "isotope": "73Ge", "quadrupole_coupling_size_MHz": 2.9, "highest_NQR_line_MHz": 0.484}}}, "ground_state": {"method": "r²SCAN", "program": "our DFT code", "energy_above_hull_meV_per_atom": 7, "magnetic_order": "ferromagnetic", "kind_of_order_is_decided_in_this_method": false}, "notes_on_the_results": {"notes": ["By Löwdin's projections, Ge's p orbital along the axis of Vzz holds 1.10 electrons, and the two across it 1.07 each on average. These counts move charge from anions to cations, so they compare only between sites with like neighbours, and to about 0.03 electron. In our tests an imbalance of under 0.2 electron followed the gradient poorly.", "The gradient at Ni1, Ni2, Ni3, Ni4, Ni5 and Ni6 is less sure than the known error says. In our repeats of gradients over 0.3 × 10²¹ V/m² that passed our other checks, our DFT code's and VASP's sizes differed by over a quarter at 17 of 48 sites of Ni and 12 of 44 of Ir, against 4% of all others.", "At Fe1, Fe2, Ni1, Ni2, Ni3, Ni4, Ni5 and Ni6, a coarser mesh of k-points may change the gradient by up to a quarter, or by 0.04 × 10²¹ V/m² where it is small.", "At Fe2 the asymmetry comes out as 0.00. Only Vzz is given as a value, and it shows only that the gradient is near zero, since in a metal so small a one may be mostly the k-mesh's noise.", "The remaining notes are on the crystal's structure and ground state.", "The magnetic order is undecided, since the lowest states are too close to rank with confidence."]}, "run_times": {"this_property": ["Our DFT code, r²SCAN single point with electric field gradients, 2 runs (20 atoms, spin-polarised): 65 s (392 k-points) and 75 s (900 k-points) on 16 vCPUs (AMD EPYC).", "Our DFT code, r²SCAN single point (20 atoms, 968 k-points, spin-polarised): 2.4 min on 16 vCPUs (AMD EPYC).", "Together these used 76 vCPU-minutes."]}}